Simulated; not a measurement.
{"series": "Wet etching by HF, with 6 further water molecules: MO₂(OH)–OMO₂OH", "what_changes": "the element M", "about": "These values are gathered from the members' own records, and the series may have further members that aren't given here. A pair of members is compared in the methods that have both. The methods disagree on it if two put it in opposite orders, each by more than any stated margin, and it's otherwise too close to tell if one is within that margin. Signs are counted likewise. A percentage is null where the mean size is within the margin. Agreement between methods doesn't show that they're right.", "quantities": [{"quantity": "the free-energy barrier at 25 °C, in kJ/mol, as the largest rise from the separate reactants, their complex or an intermediate", "methods_and_checks": ["Each cluster is a free molecule, whose name gives the bond that breaks after a dash, or as atoms 1 and 2 of its SMILES, and one step's rate isn't a film's etch rate. The functionals' values are def2-TZVPD single points by PySCF 2.15.1, in SMD water unless another continuum is named, on B3LYP-D4's structures, which a learned potential proposed, and with B3LYP-D4's vibrations. Any CCSD(T) is Psi4 1.11's DLPNO, with MP2's correction to the basis limit and ωB97M-V's solvation. The separate reactants are the cluster alone, and the etchant with its waters, each at 1 mol/L but for water, which is pure. Every method's barrier is along the path whose top is the lowest found by ωB97M-V, though it may start from a minimum beside that path, and every method's highest free energy is on that same path, which needn't be the lowest by the other methods. These calculations missed their check against measurements. ωB97M-V's barriers are 13 kJ/mol (17%) off on average for molecules in water, and order 49 of 53 clearly different pairs rightly, but its differences are about as far off as the measured ones are large. Against films' etch rates it's 27 kJ/mol (30%) off for Si, Ge and their compounds, and 44 (54%) too low for metals' oxides. It orders only 24 of 35 clear pairs of films rightly, and wrongly makes nitride faster than silica in dilute HF, and Ge slower than Si in H₂O₂.", "A metal starts with at most four neighbours here, fewer than it has in many solids, and so may react far more easily than its film. Its levels include its uptake of water, which is taken to be fast, so they aren't like for like with a nonmetal's. It can take up only the case's own few waters, which it shares with any second metal, so it may still have too few."], "members": [{"member": "MoO₂(OH)–OMoO₂OH", "note": "Binding first.", "ωB97M-V": 51.0, "PBE0-D3(BJ)": 35.5, "r²SCAN-D4": 38.8, "LC-ωPBE-D3(BJ)": 48.9, "ωB97M-V in C-PCM": 62.8}, {"member": "WO₂(OH)–OWO₂OH", "note": "Binding first. Its record lists a doubt.", "ωB97M-V": 62.4, "PBE0-D3(BJ)": 52.2, "r²SCAN-D4": 54.0, "LC-ωPBE-D3(BJ)": 61.7, "ωB97M-V in C-PCM": 72.4}], "agreement": {"margin": 4.0, "all methods": {"on_each_member's_sign": {"agree": 2, "disagree": 0}, "on_each_pair's_order": {"agree": 1, "disagree": 0}}, "PBE0-D3(BJ) against ωB97M-V": {"on_each_member's_sign": {"agree": 2, "disagree": 0}, "on_each_pair's_order": {"agree": 1, "disagree": 0}, "mean_difference": -12.8, "mean_absolute_difference_as_percent_of_the_mean_size": 22.7, "mean_absolute_difference_in_changes_between_members_as_percent_of_their_mean_size": 46.5}, "r²SCAN-D4 against ωB97M-V": {"on_each_member's_sign": {"agree": 2, "disagree": 0}, "on_each_pair's_order": {"agree": 1, "disagree": 0}, "mean_difference": -10.3, "mean_absolute_difference_as_percent_of_the_mean_size": 18.2, "mean_absolute_difference_in_changes_between_members_as_percent_of_their_mean_size": 33.3}, "LC-ωPBE-D3(BJ) against ωB97M-V": {"on_each_member's_sign": {"agree": 2, "disagree": 0}, "on_each_pair's_order": {"agree": 1, "disagree": 0}, "mean_difference": -1.4, "mean_absolute_difference_as_percent_of_the_mean_size": 2.5, "mean_absolute_difference_in_changes_between_members_as_percent_of_their_mean_size": 12.3}, "ωB97M-V in C-PCM against ωB97M-V": {"on_each_member's_sign": {"agree": 2, "disagree": 0}, "on_each_pair's_order": {"agree": 1, "disagree": 0}, "mean_difference": 10.9, "mean_absolute_difference_as_percent_of_the_mean_size": 19.2, "mean_absolute_difference_in_changes_between_members_as_percent_of_their_mean_size": 15.8}}}, {"quantity": "the path's highest free energy above the separate reactants at 25 °C, in kJ/mol", "methods_and_checks": ["Each cluster is a free molecule, whose name gives the bond that breaks after a dash, or as atoms 1 and 2 of its SMILES, and one step's rate isn't a film's etch rate. The functionals' values are def2-TZVPD single points by PySCF 2.15.1, in SMD water unless another continuum is named, on B3LYP-D4's structures, which a learned potential proposed, and with B3LYP-D4's vibrations. Any CCSD(T) is Psi4 1.11's DLPNO, with MP2's correction to the basis limit and ωB97M-V's solvation. The separate reactants are the cluster alone, and the etchant with its waters, each at 1 mol/L but for water, which is pure. Every method's barrier is along the path whose top is the lowest found by ωB97M-V, though it may start from a minimum beside that path, and every method's highest free energy is on that same path, which needn't be the lowest by the other methods. These calculations missed their check against measurements. ωB97M-V's barriers are 13 kJ/mol (17%) off on average for molecules in water, and order 49 of 53 clearly different pairs rightly, but its differences are about as far off as the measured ones are large. Against films' etch rates it's 27 kJ/mol (30%) off for Si, Ge and their compounds, and 44 (54%) too low for metals' oxides. It orders only 24 of 35 clear pairs of films rightly, and wrongly makes nitride faster than silica in dilute HF, and Ge slower than Si in H₂O₂.", "A metal starts with at most four neighbours here, fewer than it has in many solids, and so may react far more easily than its film. Its levels include its uptake of water, which is taken to be fast, so they aren't like for like with a nonmetal's. It can take up only the case's own few waters, which it shares with any second metal, so it may still have too few."], "members": [{"member": "MoO₂(OH)–OMoO₂OH", "ωB97M-V": 22.5, "PBE0-D3(BJ)": 31.8, "r²SCAN-D4": 6.6, "LC-ωPBE-D3(BJ)": 27.2, "ωB97M-V in C-PCM": -0.7}, {"member": "WO₂(OH)–OWO₂OH", "ωB97M-V": -28.8, "PBE0-D3(BJ)": -12.2, "r²SCAN-D4": -35.4, "LC-ωPBE-D3(BJ)": -26.8, "ωB97M-V in C-PCM": -59.0}], "agreement": {"margin": 4.0, "all methods": {"on_each_member's_sign": {"agree": 1, "disagree": 0, "too_close_to_tell": 1}, "on_each_pair's_order": {"agree": 1, "disagree": 0}}, "PBE0-D3(BJ) against ωB97M-V": {"on_each_member's_sign": {"agree": 2, "disagree": 0}, "on_each_pair's_order": {"agree": 1, "disagree": 0}, "mean_difference": 13.0, "mean_absolute_difference_as_percent_of_the_mean_size": 50.5, "mean_absolute_difference_in_changes_between_members_as_percent_of_their_mean_size": 14.2}, "r²SCAN-D4 against ωB97M-V": {"on_each_member's_sign": {"agree": 2, "disagree": 0}, "on_each_pair's_order": {"agree": 1, "disagree": 0}, "mean_difference": -11.2, "mean_absolute_difference_as_percent_of_the_mean_size": 43.9, "mean_absolute_difference_in_changes_between_members_as_percent_of_their_mean_size": 18.1}, "LC-ωPBE-D3(BJ) against ωB97M-V": {"on_each_member's_sign": {"agree": 2, "disagree": 0}, "on_each_pair's_order": {"agree": 1, "disagree": 0}, "mean_difference": 3.35, "mean_absolute_difference_as_percent_of_the_mean_size": 13.1, "mean_absolute_difference_in_changes_between_members_as_percent_of_their_mean_size": 5.3}, "ωB97M-V in C-PCM against ωB97M-V": {"on_each_member's_sign": {"agree": 1, "disagree": 0, "too_close_to_tell": 1}, "on_each_pair's_order": {"agree": 1, "disagree": 0}, "mean_difference": -26.7, "mean_absolute_difference_as_percent_of_the_mean_size": 104.1, "mean_absolute_difference_in_changes_between_members_as_percent_of_their_mean_size": 13.6}}}, {"quantity": "the free energy of the whole reaction with the neutral reagent, between separate molecules with no explicit water at 25 °C, in kJ/mol", "methods_and_checks": ["Each cluster is a free molecule, whose name gives the bond that breaks after a dash, or as atoms 1 and 2 of its SMILES, and one step's rate isn't a film's etch rate. The functionals' values are def2-TZVPD single points by PySCF 2.15.1, in SMD water unless another continuum is named, on B3LYP-D4's structures, which a learned potential proposed, and with B3LYP-D4's vibrations. Any CCSD(T) is Psi4 1.11's DLPNO, with MP2's correction to the basis limit and ωB97M-V's solvation. The separate reactants are the cluster alone, and the etchant with its waters, each at 1 mol/L but for water, which is pure.", "Against eight measured equilibria, ωB97M-V's net reactions are 28 kJ/mol (109%) too favourable for the four in which HF replaces a borate's OH, and 6 (47%) off on average for the rest.", "Against the NBS tables (Wagman et al., J. Phys. Chem. Ref. Data 11, Suppl. 2, 1982), ωB97M-V in SMD hydrates a lone HF 14 kJ/mol (43%) too weakly, and a water 4 kJ/mol (16%) too strongly, which by itself makes the side with HF too high."], "members": [{"member": "MoO₂(OH)–OMoO₂OH", "ωB97M-V": -15.1, "PBE0-D3(BJ)": -8.4, "r²SCAN-D4": -15.9, "LC-ωPBE-D3(BJ)": -12.6, "CCSD(T)": 0.5, "ωB97M-V in C-PCM": -13.3}, {"member": "WO₂(OH)–OWO₂OH", "ωB97M-V": -12.1, "PBE0-D3(BJ)": -7.8, "r²SCAN-D4": -14.9, "LC-ωPBE-D3(BJ)": -10.4, "CCSD(T)": 1.3, "ωB97M-V in C-PCM": -11.5}], "agreement": {"margin": 4.0, "all methods": {"on_each_member's_sign": {"agree": 0, "disagree": 0, "too_close_to_tell": 2}, "on_each_pair's_order": {"agree": 0, "disagree": 0, "too_close_to_tell": 1}}, "PBE0-D3(BJ) against ωB97M-V": {"on_each_member's_sign": {"agree": 2, "disagree": 0}, "on_each_pair's_order": {"agree": 0, "disagree": 0, "too_close_to_tell": 1}, "mean_difference": 5.5, "mean_absolute_difference_as_percent_of_the_mean_size": 40.4, "mean_absolute_difference_in_changes_between_members_as_percent_of_their_mean_size": null}, "r²SCAN-D4 against ωB97M-V": {"on_each_member's_sign": {"agree": 2, "disagree": 0}, "on_each_pair's_order": {"agree": 0, "disagree": 0, "too_close_to_tell": 1}, "mean_difference": -1.8, "mean_absolute_difference_as_percent_of_the_mean_size": 13.2, "mean_absolute_difference_in_changes_between_members_as_percent_of_their_mean_size": null}, "LC-ωPBE-D3(BJ) against ωB97M-V": {"on_each_member's_sign": {"agree": 2, "disagree": 0}, "on_each_pair's_order": {"agree": 0, "disagree": 0, "too_close_to_tell": 1}, "mean_difference": 2.1, "mean_absolute_difference_as_percent_of_the_mean_size": 15.4, "mean_absolute_difference_in_changes_between_members_as_percent_of_their_mean_size": null}, "CCSD(T) against ωB97M-V": {"on_each_member's_sign": {"agree": 0, "disagree": 0, "too_close_to_tell": 2}, "on_each_pair's_order": {"agree": 0, "disagree": 0, "too_close_to_tell": 1}, "mean_difference": 14.5, "mean_absolute_difference_as_percent_of_the_mean_size": 106.6, "mean_absolute_difference_in_changes_between_members_as_percent_of_their_mean_size": null}, "ωB97M-V in C-PCM against ωB97M-V": {"on_each_member's_sign": {"agree": 2, "disagree": 0}, "on_each_pair's_order": {"agree": 0, "disagree": 0, "too_close_to_tell": 1}, "mean_difference": 1.2, "mean_absolute_difference_as_percent_of_the_mean_size": 8.8, "mean_absolute_difference_in_changes_between_members_as_percent_of_their_mean_size": null}}}]}